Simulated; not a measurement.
{"formula": "Si3N4", "crystal": "β-Si3N4", "space_group": "P6_3/m", "property": "how much a point defect lowers the lattice thermal conductivity", "of": {"defect": "Sn on Si's site", "site": "6h (0.1754, 0.406, 0.25)", "charge": -2, "unpaired_electrons": 0, "guest's_distance_from_that_site_in_r²SCAN_Å": 1.79, "masses_amu": {"Sn": 118.7, "Si": 28.1}, "1e20_per_cm3_as_percent_of_the_atoms": 0.1}, "series": ["Defects on Si's site in β-Si3N4, at a charge of −2, as scatterers of heat", "Sn on Si's site in β-Si3N4, at each charge, as a scatterer of heat", "Sn on Si's site in different crystals, at a charge of −2, as a scatterer of heat"], "method": {"programs": "VASP 6.6.1 for the forces, phono3py 4.13 for three-phonon scattering and the Boltzmann equation, FourPhonon 1.3 for four-phonon scattering, and our own scripts for the sum over the three lowest branches, isotope scattering (by Tamura's formula), relaxations, force constants and T-matrix", "steps": ["The defect's spin and starting structure were taken from a separate search of ours in VASP, among several structures.", "It was relaxed in r²SCAN in supercells of 84 and 210 sites, and from r²SCAN's structure in HSE06 and in PBEsol in 84, each at that method's own lattice constants, in a uniform background charge. Its distances and stretching constants are given for the large supercell in r²SCAN, and for the small one in the other two.", "In each of those, force constants were calculated for the guest and its first neighbours, and for any far-moved or spin-bearing atoms and their neighbours, by moves of ±0.02 Å, with symmetry used for equivalent atoms. In r²SCAN's small supercell that was done for the nearest 19 atoms, out to about the second neighbours, and every method takes the outer ones' part from there. HSE06 and PBEsol take the change from the small supercell to the large one from r²SCAN. Further out, to about 9 Å, the change in the force constants comes from the defect's strain and the pure crystal's third-order constants.", "Each phonon's rate of scattering is the T-matrix's, which holds to all orders for one defect in an endless crystal (after Mingo and others, 2010). It's averaged over the defect's orientations, multiplied by the concentration, and added to the phonon's other rates. A rate that is given for a frequency is a weighted mean over the phonons within about 12% of it, each scaled to it as the fourth power (or within about 20% and as the square, for the pure crystal's). So near a sharp resonance it can be far from the rate at that very frequency. Mass and bonds interfere, so their separate parts don't add up to the whole. A resonance here is a frequency at which one scattering channel's phase shift rises through an odd multiple of π/2, where that channel scatters as strongly as it can. It may be sharp or very broad, and is counted only if the shift goes on by at least 0.1π before it falls back. The shifts are found with the crystal's spectrum smoothed over about 0.2% of its highest frequency, so a resonance that needs a sharper feature of that spectrum, such as a flat band's edge, isn't counted. In 200 tests on coarser grids of frequencies and wavevectors, 96% gave the same result within 3%. In the others the lowest resonance moved by up to 60%, or was found on only one grid.", "The pure crystal was relaxed in each method, at 0 K and with no thermal expansion. HSE06's was relaxed in r²SCAN with the hybrid's change in the forces and stress added, as found in a supercell of 84 atoms.", "Its harmonic force constants come from moving each atom by ±0.02 Å, in r²SCAN in a supercell of 210 atoms. HSE06's and PBEsol's are those, plus the method's own difference from r²SCAN in 84 atoms. Each supercell has one k-point, away from Γ, and a cutoff of 420 eV. The dipoles' long-range part has VASP's Born charges in PBEsol, and the electronic permittivity in r²SCAN from our DFT code. It's multiplied by 1.01 in HSE06 and 0.93 in PBEsol, as fitted to their distant force constants.", "Its third- and fourth-order constants were fitted to the forces in small, randomly shaken supercells, in r²SCAN and in PBEsol. HSE06 has no fit of its own. It takes r²SCAN's, with the third order multiplied by 1.01, the ratio of the two methods' cubic forces in one shaken supercell.", "The conductivity is the lattice's alone, with three-phonon, four-phonon and natural isotope scattering, and is a mean over directions unless one is named. Relaxation times were summed over a mesh of 1,701 wavevectors, except in the three lowest branches, which our own script summed over 6,000 distinct ones that crowd towards Γ. There the three- and four-phonon rates are interpolated, with the three-phonon ones near Γ calculated on meshes two and four times as fine. For longer waves than were calculated, both are taken to fall as the square of the frequency. What the full solution of the Boltzmann equation adds to the relaxation times' result was taken from a mesh of 275 wavevectors, and the tunnelling between branches was added."], "known_error": "This method missed our pass mark against measurements at 300 K. For 11 impurities that give few free carriers, r²SCAN's added thermal resistivity is typically off by a factor of 1.6, either way, where the mark was 1.5. The worst three are off by 2.5 to 3, and the conductivity itself typically by 22%. Of 21 pairs of their samples that differ clearly, 15 are in the right order. A twelfth impurity gave no result. It's much worse for dopants that give free carriers. For five in Si, 3C-SiC and GaN, the measured added resistivity is typically four times r²SCAN's, and can be far more, probably because the carriers' own scattering is left out. So these values aren't those of a crystal with that many free carriers. The change in the force constants is cut off beyond the nearest atoms, in every method alike. Against r²SCAN's own forces for a frozen sound wave, on ten dopants, that put the bonds' part of the scattering off by about 10% in the middle of the acoustic band, and by a typical factor of 1.5 (2.7 at worst) at the lowest frequencies tested, either way. Against published calculations of 12 defects, r²SCAN's added resistivity is within 40% for nine. For three shallow dopants it's about two to four times smaller than theirs, which we haven't explained."}, "results": {"r²SCAN": {"mean_conductivity_at_300_K_without_free_carriers_W_per_m_K": {"pure": 208, "1e17 per cm³": 207, "1e18 per cm³": 198, "1e19 per cm³": 153, "1e20 per cm³": 68.5, "1e21 per cm³": 25.0}, "defects_per_cm3_that_lower_it_by": {"a tenth": 2.5e+18, "half": 3.7e+19}, "with_1e20_defects_per_cm3": {"fall_at_300_K_percent": 67, "added_thermal_resistivity_at_300_K_m_K_per_kW": 9.8, "conductivity_at_300_K_with_part_of_the_scattering_W_per_m_K": {"the change of mass alone": 89.7, "the change of the bonds alone": 95.0}, "other_conductivities_W_per_m_K": {"across c, at 300 K": {"pure": 143, "with_defects": 53.9}, "along c, at 300 K": {"pure": 337, "with_defects": 97.8}, "at 200 K": {"pure": 395, "with_defects": 95.7}, "at 400 K": {"pure": 137, "with_defects": 55.5}, "at 600 K": {"pure": 80.8, "with_defects": 41.6}, "with boundaries that limit free paths to 20 nm, at 300 K": {"pure": 25.1, "with_defects": 15.9}, "with boundaries that limit free paths to 100 nm, at 300 K": {"pure": 66.8, "with_defects": 27.4}, "with boundaries that limit free paths to 1000 nm, at 300 K": {"pure": 143, "with_defects": 40.6}}, "below_which_half_of_the_heat_is_carried_by_relaxation_times_at_300_K": {"frequency_THz": {"pure": 5.0}, "free_path_nm": {"pure": 260}}, "mean_scattering_rates_of_phonons_at_300_K_per_ns": {"2 THz": {"by_the_defects": 4.1, "by_their_mass_alone": 1.8, "by_their_bonds_alone": 1.1, "in_the_pure_crystal": 5.8}, "3 THz": {"by_the_defects": 230, "by_their_mass_alone": 17, "by_their_bonds_alone": 18, "in_the_pure_crystal": 13}, "4 THz": {"by_the_defects": 78, "by_their_mass_alone": 68, "by_their_bonds_alone": 20, "in_the_pure_crystal": 17}, "6 THz": {"by_the_defects": 140, "by_their_mass_alone": 190, "by_their_bonds_alone": 180, "in_the_pure_crystal": 37}, "8 THz": {"by_the_defects": 190, "by_their_mass_alone": 90, "by_their_bonds_alone": 170, "in_the_pure_crystal": 52}, "12 THz": {"by_the_defects": 160, "by_their_mass_alone": 66, "by_their_bonds_alone": 160, "in_the_pure_crystal": 86}}}, "lowest_resonance": {"frequency_THz": 3.2}, "the_guest's_neighbours": [{"to": "1 N", "distance_Å": 2.12, "stretching_constant_eV_per_Å2": 9.0}, {"to": "2 N", "distance_Å": 2.17, "stretching_constant_eV_per_Å2": 6.8}, {"to": "1 N", "distance_Å": 3.59, "stretching_constant_eV_per_Å2": -0.7}], "Si's_neighbours_in_the_pure_crystal": [{"to": "4 N", "distance_Å": 1.73, "stretching_constant_eV_per_Å2": 15.8}], "principal_stiffnesses_against_moving_that_atom_alone_eV_per_Å2": {"Sn": [12.4, 12.4, 24.3], "Si in the pure crystal": [33.6, 36.5, 38.8]}}, "HSE06": {"mean_conductivity_at_300_K_without_free_carriers_W_per_m_K": {"pure": 207, "1e17 per cm³": 206, "1e18 per cm³": 198, "1e19 per cm³": 152, "1e20 per cm³": 68.2, "1e21 per cm³": 24.9}, "defects_per_cm3_that_lower_it_by": {"a tenth": 2.5e+18, "half": 3.6e+19}, "with_1e20_defects_per_cm3": {"fall_at_300_K_percent": 67, "added_thermal_resistivity_at_300_K_m_K_per_kW": 9.8, "conductivity_at_300_K_with_part_of_the_scattering_W_per_m_K": {"the change of mass alone": 89.6, "the change of the bonds alone": 94.3}, "other_conductivities_W_per_m_K": {"across c, at 300 K": {"pure": 143, "with_defects": 53.7}, "along c, at 300 K": {"pure": 336, "with_defects": 97.1}, "at 200 K": {"pure": 391, "with_defects": 94.7}, "at 400 K": {"pure": 137, "with_defects": 55.4}, "at 600 K": {"pure": 81.0, "with_defects": 41.6}, "with boundaries that limit free paths to 20 nm, at 300 K": {"pure": 25.3, "with_defects": 16.0}, "with boundaries that limit free paths to 100 nm, at 300 K": {"pure": 67.2, "with_defects": 27.5}, "with boundaries that limit free paths to 1000 nm, at 300 K": {"pure": 143, "with_defects": 40.6}}, "below_which_half_of_the_heat_is_carried_by_relaxation_times_at_300_K": {"frequency_THz": {"pure": 5.0}, "free_path_nm": {"pure": 260}}, "mean_scattering_rates_of_phonons_at_300_K_per_ns": {"2 THz": {"by_the_defects": 4.1, "by_their_mass_alone": 1.8, "by_their_bonds_alone": 1.1, "in_the_pure_crystal": 6.0}, "3 THz": {"by_the_defects": 230, "by_their_mass_alone": 17, "by_their_bonds_alone": 17, "in_the_pure_crystal": 13}, "4 THz": {"by_the_defects": 81, "by_their_mass_alone": 68, "by_their_bonds_alone": 20, "in_the_pure_crystal": 17}, "6 THz": {"by_the_defects": 140, "by_their_mass_alone": 190, "by_their_bonds_alone": 180, "in_the_pure_crystal": 37}, "8 THz": {"by_the_defects": 200, "by_their_mass_alone": 90, "by_their_bonds_alone": 180, "in_the_pure_crystal": 53}, "12 THz": {"by_the_defects": 160, "by_their_mass_alone": 66, "by_their_bonds_alone": 170, "in_the_pure_crystal": 86}}}, "lowest_resonance": {"frequency_THz": 3.2}, "the_guest's_neighbours": [{"to": "1 N", "distance_Å": 2.11, "stretching_constant_eV_per_Å2": 9.0}, {"to": "2 N", "distance_Å": 2.16, "stretching_constant_eV_per_Å2": 6.8}, {"to": "1 N", "distance_Å": 3.61, "stretching_constant_eV_per_Å2": -0.7}], "Si's_neighbours_in_the_pure_crystal": [{"to": "4 N", "distance_Å": 1.73, "stretching_constant_eV_per_Å2": 16.1}], "principal_stiffnesses_against_moving_that_atom_alone_eV_per_Å2": {"Sn": [12.5, 12.6, 24.4], "Si in the pure crystal": [33.9, 37.0, 39.3]}}, "PBEsol": {"mean_conductivity_at_300_K_without_free_carriers_W_per_m_K": {"pure": 165, "1e17 per cm³": 164, "1e18 per cm³": 158, "1e19 per cm³": 125, "1e20 per cm³": 57.4, "1e21 per cm³": 20.8}, "defects_per_cm3_that_lower_it_by": {"a tenth": 2.9e+18, "half": 4.2e+19}, "with_1e20_defects_per_cm3": {"fall_at_300_K_percent": 65, "added_thermal_resistivity_at_300_K_m_K_per_kW": 11, "conductivity_at_300_K_with_part_of_the_scattering_W_per_m_K": {"the change of mass alone": 75.9, "the change of the bonds alone": 77.2}, "other_conductivities_W_per_m_K": {"across c, at 300 K": {"pure": 113, "with_defects": 44.9}, "along c, at 300 K": {"pure": 267, "with_defects": 82.3}, "at 200 K": {"pure": 306, "with_defects": 77.9}, "at 400 K": {"pure": 110, "with_defects": 46.9}, "at 600 K": {"pure": 65.5, "with_defects": 35.2}, "with boundaries that limit free paths to 20 nm, at 300 K": {"pure": 23.3, "with_defects": 14.8}, "with boundaries that limit free paths to 100 nm, at 300 K": {"pure": 59.0, "with_defects": 25.1}, "with boundaries that limit free paths to 1000 nm, at 300 K": {"pure": 118, "with_defects": 36.4}}, "below_which_half_of_the_heat_is_carried_by_relaxation_times_at_300_K": {"frequency_THz": {"pure": 4.9}, "free_path_nm": {"pure": 210}}, "mean_scattering_rates_of_phonons_at_300_K_per_ns": {"2 THz": {"by_the_defects": 5.6, "by_their_mass_alone": 2.2, "by_their_bonds_alone": 1.6, "in_the_pure_crystal": 7.8}, "3 THz": {"by_the_defects": 330, "by_their_mass_alone": 20, "by_their_bonds_alone": 19, "in_the_pure_crystal": 17}, "4 THz": {"by_the_defects": 72, "by_their_mass_alone": 85, "by_their_bonds_alone": 22, "in_the_pure_crystal": 21}, "6 THz": {"by_the_defects": 160, "by_their_mass_alone": 160, "by_their_bonds_alone": 160, "in_the_pure_crystal": 45}, "8 THz": {"by_the_defects": 210, "by_their_mass_alone": 80, "by_their_bonds_alone": 190, "in_the_pure_crystal": 66}, "12 THz": {"by_the_defects": 160, "by_their_mass_alone": 61, "by_their_bonds_alone": 160, "in_the_pure_crystal": 110}}}, "lowest_resonance": {"frequency_THz": 3.0}, "the_guest's_neighbours": [{"to": "1 N", "distance_Å": 2.13, "stretching_constant_eV_per_Å2": 8.0}, {"to": "2 N", "distance_Å": 2.18, "stretching_constant_eV_per_Å2": 6.2}, {"to": "1 N", "distance_Å": 3.62, "stretching_constant_eV_per_Å2": -0.6}], "Si's_neighbours_in_the_pure_crystal": [{"to": "4 N", "distance_Å": 1.74, "stretching_constant_eV_per_Å2": 15.6}], "principal_stiffnesses_against_moving_that_atom_alone_eV_per_Å2": {"Sn": [11.3, 11.4, 22.2], "Si in the pure crystal": [31.8, 35.1, 37.2]}}}, "agreement": "At 300 K, 1e20 of these defects per cm³ lower the mean conductivity by 67% in r²SCAN, 67% in HSE06 and 65% in PBEsol. So the methods agree closely on the added resistivity, whose largest value is 1.16 times the smallest. Beside that of the Si that it replaces, the guest's mean stiffness is 55% lower in r²SCAN, 55% lower in HSE06 and 57% lower in PBEsol. In every method the changes of mass and of the bonds scatter about equally. The lowest resonance is at 3.2 THz in r²SCAN, 3.2 THz in HSE06 and 3.0 THz in PBEsol.", "structure": {"host": {"cell_in_Å": {"r²SCAN": {"a": 7.605, "c": 2.906}, "HSE06": {"a": 7.598, "c": 2.902}, "PBEsol": {"a": 7.626, "c": 2.911}}, "sites_in_r²SCAN": [["Si", "6h", 0.1754, 0.406, 0.25], ["N", "2c", 0.3333, 0.6667, 0.25], ["N", "6h", 0.3303, 0.299, 0.25]], "starting_structure": "a measured one from the Crystallography Open Database"}, "the_guest's_place_in_r²SCAN_as_fractions_of_the_cell": [0.053, 0.135, 0.25], "nearby_atoms_in_r²SCAN_in_Å_from_the_guest_with_x_along_a_and_y_in_the_plane_of_a_and_b": [["Sn", 0.0, 0.0, 0.0], ["N", 1.76, 1.17, 0.0], ["N", -1.0, 1.14, 1.55], ["N", -1.0, 1.14, -1.55], ["N", -2.49, -0.67, 0.0], ["Si", -2.43, 0.28, 1.5], ["Si", -2.43, 0.28, -1.5], ["Si", 2.44, 0.68, 1.45], ["Si", 2.44, 0.68, -1.45], ["N", 2.56, -1.08, 1.47], ["N", 2.56, -1.08, -1.47], ["Si", -2.13, -2.39, 0.0], ["Si", 2.54, -2.02, 0.0], ["N", 1.17, -3.11, 0.0], ["Si", -0.11, 1.75, -2.84], ["Si", -0.11, 1.75, 2.84]]}, "notes": {"on all the methods": ["These values are for this defect alone, spread at random, with no clusters or precipitates. The higher concentrations may be far more than the crystal can dissolve.", "A charged defect comes with free carriers or with other defects that balance its charge, and their own scattering is left out, as is any heat that carriers conduct. For a shallow dopant, the free carriers can scatter more than the dopant does.", "The charge's pull on the ions is included only within the supercell. In 16 tests in r²SCAN, carrying it on to 11 Å by Coulomb's law typically raised the added resistivity by about 10% (from −4 to +21%), so it's probably a little low here, unless other charges screen that pull. The rates at the lowest frequencies typically rose by half, and at most nearly threefold, while some others fell. In 56 more tests it moved the lowest resonance by over 10% in about a tenth, and at most by a factor of two.", "In r²SCAN the guest has moved 1.8 Å off the site of the Si that it replaces, so it isn't a plain substitution, and is more like an interstitial beside a vacancy.", "In r²SCAN the defect has less symmetry in the small supercell than in the large one. So where HSE06 and PBEsol split neighbours or stiffnesses that are alike in r²SCAN, that's probably their small supercell's doing.", "Spin–orbit coupling is left out.", "In r²SCAN, the added resistivity at 1e20 per cm³ changes by 1.5% without the finest mesh of wavevectors, by relaxation times, and by 0.44% if the second neighbours' own force constants come from the strain alone.", "Our conductivity of pure β-Si3N4 is about twice the measured one in r²SCAN and HSE06, and 1.5 times in PBEsol. Li and others (1999) found 69 W/(m K) across c and 180 along it, in single grains of a ceramic, and Tatsumi, Togo and Tanaka (arXiv:1612.08480), who quote that, calculated nearly the same. We haven't explained the gap, though fresh force constants in PBEsol gave our own value again within 5%. So our conductivities, and the shares by which defects lower them, may be much too high.", "The pure crystal's own force constants and scattering rates were calculated once beforehand, in 600 core-hours, which the runs below leave out.", "VASP prints its BRMIX warning once in a charged cell's first, rough run, since that starts from neutral atoms' density. That one is harmless."]}, "run_times": ["r²SCAN relaxation in VASP (84 atoms): 757 s on 16 vCPUs (AMD EPYC).", "r²SCAN force constants in VASP, 3 runs (84 atoms): 1,450 to 1,660 s each on 16 vCPUs (AMD EPYC).", "the change in the force constants, and the supercell's stability, 4 runs: 2 s each on 4 vCPUs (AMD EPYC).", "r²SCAN relaxation in VASP (210 atoms): 902 s on 32 vCPUs (Intel Xeon).", "r²SCAN force constants in VASP, 4 runs (210 atoms): 1,309 to 2,249 s each on 32 vCPUs (AMD EPYC).", "the T-matrix, and the Boltzmann equation in phono3py, 3 runs: 204 to 247 s each on 16 vCPUs (AMD EPYC, Intel Xeon).", "the scattering's phase shifts, for any resonances, 3 runs: 62 to 75 s each on 16 vCPUs (AMD EPYC, Intel Xeon).", "HSE06 relaxation in VASP (84 atoms): 673 s on 16 vCPUs (Intel Xeon).", "HSE06 force constants in VASP, 3 runs (84 atoms): 1,419 to 2,178 s each on 16 vCPUs (AMD EPYC, Intel Xeon).", "PBEsol relaxation in VASP (84 atoms): 151 s on 16 vCPUs (AMD EPYC).", "PBEsol force constants in VASP (84 atoms): 648 s on 16 vCPUs (AMD EPYC)."]}